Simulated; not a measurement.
{"formula": "AgIn4Sn", "space_group": "Fddd", "property": "relaxed structure and formation energy", "method": {"name": "r²SCAN", "program": "dft", "known_error": "On alloys and other crystals with few anions or none in our tests, it missed measured formation enthalpies by 0.05 eV per atom and volumes by 1.5% on average. Its competing phases and elements may have used any of our builds. Put on one zero, their energies agreed within 0.13 meV per atom in nine of ten, but about one magnetic run in fifty ended in another state."}, "notes": ["A learned potential took the relaxation's first steps, and DFT finished it. No distortion of lower symmetry was looked for, except any that an order of spins or orbitals brings, so the crystal may be unstable against one.", "The values with spin–orbit coupling rest on a further run, with no atom moved. All the others leave it out.", "The hull is built from a list of measured and predicted phases of these elements, in the same method. Most of those were relaxed by a learned potential and then loosely by DFT, which in a few left the potential's cell as it was.", "In our tests the cohesive energies of 22 transition metals missed by 0.4 eV per atom on average, and a compound carries its elements' errors in proportion.", "The states at the Fermi level are averaged over about 0.1 eV.", "The crystal's relaxation began in space group C2/c with 12 atoms in the primitive cell, and ended within 0.03 Å of the higher symmetry of space group Fddd.", "The formation energy is relative to fcc Ag, tetragonal In and grey Sn.", "Our list of phases has no other structure of this formula, so none was compared.", "r²SCAN puts grey tin, the reference for Sn, about 0.1 eV per atom too far below white tin, the metal (against the real difference in Mehl et al., arXiv:2010.07168). So a metal's formation energy can be about 0.1 eV too high for each Sn atom, as our fit to measured intermetallics also finds, with a wide scatter. That changes its energy above the hull only where elemental Sn is a competing phase."], "values": {"formation_energy_eV_per_atom": 0.06, "energy_above_hull_meV_per_atom": 92, "cohesive_energy_eV_per_atom": 2.56, "band_gap_eV": 0.0, "states_at_fermi_level_per_eV_per_atom": 0.43, "unenhanced_sommerfeld_coefficient_mJ_per_K2_per_mol_of_atoms": 1.01, "density_g_per_cm3": 7.6, "volume_Å3_per_atom": 24.97, "magnetic_order": "none", "formation_energy_with_spin_orbit_eV_per_atom": 0.06, "band_gap_with_spin_orbit_eV": 0.0, "states_at_fermi_level_with_spin_orbit_per_eV_per_atom": 0.42, "dimensions_of_bonding": 3, "is_polar": false, "nearest_neighbours_Å": {"Ag–In": 3.09, "Ag–Sn": 3.09}, "neighbours": {"Ag": "2 Sn at 3.09 Å and 8 In (4 at 3.09 and 4 at 3.18 Å)", "In": "2 Ag at 3.09 and 3.18 Å, 7 In at 3.10 to 3.63 Å and 2 Sn at 3.18 and 3.32 Å", "Sn": "2 Ag at 3.09 Å and 8 In (4 at 3.18 and 4 at 3.32 Å)"}, "lowest_mixture_of_other_formulas": [{"formula": "AgIn2", "space_group": "Fm-3m", "share_of_atoms": 0.5, "formation_energy_eV_per_atom": -0.066, "structure_is_by_analogy": true}, {"formula": "In", "share_of_atoms": 0.333}, {"formula": "Sn", "share_of_atoms": 0.167}], "energy_above_that_mixture_meV_per_atom": 92}, "structure": {"origin_choice": 2, "cell": {"a": 6.177, "b": 11.186, "c": 17.343}, "sites": [["Ag", "8a", 0.125, 0.125, 0.125], ["In", "32h", 0.1247, 0.3633, 0.0349], ["Sn", "8b", 0.125, 0.125, 0.625]], "relaxed_in": "r²SCAN", "before_relaxation": {"source": "a calculated one from the Alexandria database", "space_group": "C2/c", "cell": {"a": 6.335, "b": 11.196, "c": 9.083, "beta": 106.99}, "sites": [["Ag", "4e", 0, 0.1238, 0.25], ["In", "8f", 0.1004, 0.3632, 0.4285], ["In", "8f", 0.1054, 0.1134, 0.9311], ["Sn", "4e", 0, 0.6273, 0.25]]}}, "notes_on_the_results": {"notes": ["The AgIn₂ in the mixture lies 19 meV per atom below a measured form, which is in space group I4/mcm (COD 1509415).", "No moments survive from a start with parallel spins."]}, "run_times": {"relaxation_and_ground_state": ["The learned potential PET-MAD, first guess at the structure, which DFT may not use (12 atoms): 14 s on 4 vCPUs (Intel Xeon).", "r²SCAN single point, 2 runs (12 atoms): 15 s (120 k-points, light settings) and 21 s (40 k-points, spin-polarised) on 4 vCPUs (AMD EPYC).", "r²SCAN single point (12 atoms, 120 k-points, spin-polarised, light settings): 12 s on 16 vCPUs (AMD EPYC).", "r²SCAN relaxation, 3 runs (12 atoms): from 9 s (144 k-points, 2 steps) to 48 s (324 k-points, 9 steps) on 16 vCPUs (AMD EPYC), summing to 81 s.", "r²SCAN single point with band energies (12 atoms, 160 k-points, bands at 243 k-points): 20 s on 16 vCPUs (AMD EPYC).", "r²SCAN single point with density of states (12 atoms, 80 k-points, 640-point k-mesh for the density of states): 14 s on 16 vCPUs (AMD EPYC).", "r²SCAN+SOC single point with density of states (12 atoms, 80 k-points, 640-point k-mesh for the density of states): 59 s on 16 vCPUs (AMD EPYC).", "Together these used 53 vCPU-minutes."]}}